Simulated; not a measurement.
{"formula": "Ti8Ta2Rh", "space_group": "C2/m", "property": "orbital make-up of the electronic states", "method": {"name": "r²SCAN, with Löwdin's projections of the states", "program": "our DFT code", "known_error": "In our tests on 61 crystals, our DFT code and VASP agreed within 0.05 eV on a centre and 1 point on a share nine times in ten, but another choice of orbitals often changes a share by 10 to 60% of itself, and typically moves a centre by 0.1 eV, or by 0.3 for an early metal's d and 0.7 for a metal's p."}, "notes": ["Our DFT code projects the states on free atoms' orbitals, made orthogonal by Löwdin's method, and our own script averages over energy, so counts and shares are approximate.", "A shell's centre is the mean energy of the middle 80% of its filled states, over all its element's atoms, and its marks are the means around their 10% and 90% points. Its count includes its share of the bonds, so a formally empty shell has one too.", "Energies are from the Fermi level, and states are counted down to −12 eV, or −17 for Ti 3d and Ta 5d. A shell may have gaps between its marks, so its centre is a mean and needn't be a level. Weight in a distant band can pull a mark far out, and the centre too.", "Densities of states are of both spins, and are converged to about 5%, except beside narrow peaks and in dips. Those at the Fermi level are averaged over about 0.1 eV, so beside a steep edge they take in its tail.", "The rest of the states lies in shells that aren't named, such as most elements' outer s, or in no orbital, as between the atoms. Most metals' empty p shells aren't projected on, so their neighbours' counts and shares take in part of that weight.", "These states are calculated without spin–orbit coupling, which would split Ta 5d."], "caution": "The crystal's structure or ground state is in some doubt; see the notes after the results.", "values": {"filled_shells": {"Ti 3d": {"electrons_per_atom": 2.9, "centre_eV": -1.38, "lower_mark_eV": -3.3, "upper_mark_eV": -0.3}, "Ta 5d": {"electrons_per_atom": 4.2, "centre_eV": -1.69, "lower_mark_eV": -3.1, "upper_mark_eV": -0.5}, "Rh 4d": {"electrons_per_atom": 8.3, "centre_eV": -3.47, "lower_mark_eV": -4.0, "upper_mark_eV": -2.3}}, "states_at_the_fermi_level_per_eV_per_atom": 1.0, "mean_states_per_eV_per_atom_in_ranges_from_the_fermi_level": {"−1.5 to 0 eV": 1.22, "−0.3 to 0 eV": 1.12, "0 to 0.3 eV": 1.11, "0 to 1.5 eV": 1.2}, "shares_at_the_fermi_level_percent": {"Ti 3d": 71, "Ta 5d": 12, "Rh 4d": 2, "the rest": 15}, "states_at_the_fermi_level_per_eV_per_atom_of_its_element": {"Ti 3d": 0.98, "Ta 5d": 0.66, "Rh 4d": 0.17}}, "structure": {"cell": {"a": 15.28, "b": 4.512, "c": 5.385, "beta": 90.69}, "sites": [["Ti", "4i", 0.0828, 0, 0.5849], ["Ti", "4i", 0.1672, 0, 0.0995], ["Ti", "4i", 0.3515, 0, 0.1918], ["Ti", "4i", 0.4559, 0, 0.7245], ["Ta", "4i", 0.2678, 0, 0.6484], ["Rh", "2a", 0, 0, 0]], "relaxed_in": "r²SCAN", "starting_structure": "a calculated one from the Alexandria database"}, "ground_state": {"method": "r²SCAN", "program": "our DFT code", "energy_above_hull_meV_per_atom": 42, "magnetic_order": "antiferromagnetic", "kind_of_order_is_decided_in_this_method": false}, "notes_on_the_results": {"notes": ["Within 1.5 eV of the Fermi level the density of states, per eV and atom and averaged over about 0.1 eV, is highest (1.51) at −0.65 eV. Within 1.5 eV of the Fermi level it is lowest (0.82) at −1.45 eV.", "The remaining notes are on the crystal's structure and ground state.", "The magnetic order is undecided, since the lowest states are too close to rank with confidence. DFT often gives a metal weak moments that the real one lacks, so this one's may not be real."]}, "run_times": {"this_property": ["Our DFT code, r²SCAN single point with density of states (11 atoms, 448 k-points, 2,700-point k-mesh for the density of states, spin-polarised): 5.6 min on 16 vCPUs (AMD EPYC)."]}}